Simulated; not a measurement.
{"formula": "Am2MoN4", "space_group": "Fddd", "property": "orbital make-up of the electronic states", "method": {"name": "r²SCAN, with Löwdin's projections of the states", "program": "our DFT code", "known_error": "In our tests on 61 crystals, our DFT code and VASP agreed within 0.05 eV on a centre and 1 point on a share nine times in ten, but another choice of orbitals often changes a share by 10 to 60% of itself, and typically moves a centre by 0.1 eV, or by 0.3 for an early metal's d and 0.7 for a metal's p."}, "notes": ["Our DFT code projects the states on free atoms' orbitals, made orthogonal by Löwdin's method, and our own script averages over energy, so counts and shares are approximate.", "A shell's centre is the mean energy of the middle 80% of its filled states, over all its element's atoms, and its marks are the means around their 10% and 90% points. Its count includes its share of the bonds, so a formally empty shell has one too.", "What a shell has below the lowest energy that is counted, as in the 2s bands of N, O and F, is left out, so its count can be short.", "Energies are from the Fermi level, and states are counted down to −12 eV. A shell may have gaps between its marks, so its centre is a mean and needn't be a level. Weight in a distant band can pull a mark far out, and the centre too.", "In reality the 5f states of Am are much changed by spin–orbit coupling and by correlation, which are left out, so their figures are only a rough guide.", "Densities of states are of both spins, and are converged to about 5%, except beside narrow peaks and in dips. Those at the Fermi level are averaged over about 0.1 eV, so beside a steep edge they take in its tail.", "The rest of the states lies in shells that aren't named, such as most elements' outer s, or in no orbital, as between the atoms. Most metals' empty p shells aren't projected on, so their neighbours' counts and shares take in part of that weight.", "The d shell of Am is wide enough to take in part of the neighbours' states, so its weight in the filled states and at the Fermi level can be too high.", "The remaining notes are on the crystal's structure and ground state.", "Nearly all the compounds of Am from which the hull is built are copies of like elements' compounds, so a missing competing phase is likelier than usual.", "A partly filled 5f shell has several states in r²SCAN, and a calculation can end in one that is up to 0.1 eV per atom above the lowest, with another gap and another ranking of the magnetic orders. In our tests, r²SCAN's volumes for metals with moments on americium ran from 4 to 15% too large. In our tests against measurement, r²SCAN bound trivalent americium too weakly, by about 0.8 eV for each Am atom, and tetravalent by 0.4. So it can make americium divalent where it really isn't.", "The ground state's moments on americium are the spins alone, without the orbital moments that spin–orbit coupling brings. In trivalent americium, the usual kind, the orbital moment cancels the spin, so americium may really have no moment.", "DFT can miss strong correlation in the 5f bands of americium, so the real states at the Fermi level may be quite different.", "r²SCAN can give a metal moments that are too large, or that the real one lacks, and can choose the wrong order."], "structure": {"origin_choice": 2, "cell": {"a": 6.514, "b": 10.436, "c": 12.705}, "sites": [["Am", "16f", 0.125, 0.4398, 0.125], ["Mo", "8a", 0.125, 0.125, 0.125], ["N", "32h", 0.0386, 0.2615, 0.4503]], "relaxed_in": "r²SCAN", "starting_structure": "a guess, made by putting other elements into another crystal's structure, with its cell estimated from like compounds, by learned potentials and a fit to DFT's volumes"}, "values": {"filled_shells": {"Am 6d": {"electrons_per_atom": 1.4, "centre_eV": -3.57, "lower_mark_eV": -5.1, "upper_mark_eV": -1.4}, "Am 5f": {"electrons_per_atom": 6.3, "centre_eV": -0.9, "lower_mark_eV": -2.3, "upper_mark_eV": -0.3}, "Mo 4d": {"electrons_per_atom": 3.8, "centre_eV": -4.58, "lower_mark_eV": -5.4, "upper_mark_eV": -2.7}, "N 2p": {"electrons_per_atom": 3.9, "centre_eV": -3.33, "lower_mark_eV": -5.1, "upper_mark_eV": -1.7}}, "states_at_the_fermi_level_per_eV_per_atom": 0.53, "mean_states_per_eV_per_atom_in_ranges_from_the_fermi_level": {"−1.5 to 0 eV": 1.15, "−0.3 to 0 eV": 0.74, "0 to 0.3 eV": 0.33, "0 to 1.5 eV": 0.21}, "shares_at_the_fermi_level_percent": {"Am 5f": 75, "N 2p": 16, "Am 6d": 4, "Mo 4d": 3, "the rest": 2}, "states_at_the_fermi_level_per_eV_per_atom_of_its_element": {"Am 6d": 0.069, "Am 5f": 1.39, "Mo 4d": 0.1, "N 2p": 0.15}}, "ground_state": {"method": "r²SCAN", "program": "our DFT code", "energy_above_hull_meV_per_atom": 0, "magnetic_order": "ferromagnetic"}, "notes_on_the_results": {"notes": ["Within 1.5 eV of the Fermi level the density of states, per eV and atom and averaged over about 0.1 eV, is highest (2.10) at −0.75 eV. It stays above half of that from −1.28 to −0.43 eV. Within 1.5 eV of the Fermi level it is lowest (0.043) at +1.10 eV."]}, "run_times": {"this_property": ["Our DFT code, r²SCAN single point with density of states (14 atoms, 7×7×7 k-mesh, 13×13×13 k-mesh for the density of states, spin-polarised): 2.3 min on 16 vCPUs (Intel Xeon)."]}}